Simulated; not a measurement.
{"step": "SiH3SiH2SiH2* → SiH2SiH2* + SiH3*", "face": "PtSi(011)", "about": "Part of a network of reactions for the thermal atomic layer deposition of PtSi on itself. The slab was cut from the crystal at rev-vdW-DF2's lattice (a = 5.657, b = 3.626, c = 5.967 Å), and is 8.2 Å thick, with its lowest 50% of atoms held and Si outermost. In rev-vdW-DF2 it had the lowest surface energy of 37 endings of 9 low-index faces that aren't polar, each in its smallest cell, at chemical potentials midway between those of the film's equilibria with its two neighbouring solids. In rev-vdW-DF2's tests of this slab with Cl, CO and an adatom, a finer k-mesh than the energies' moved an energy of adsorption by up to 0.02 eV (1.4%), and more held layers by 0.11 eV (9.7%), where the percentages are of those energies' mean size.", "method": "Plane-wave PAW DFT in our DFT code. rev-vdW-DF2 made the structures and vibrations, from starts that learned potentials proposed, and r²SCAN+rVV10, optB88-vdW and RPBE are single points on those structures. optB88-vdW is close kin to rev-vdW-DF2, so their agreement shows little, and RPBE has no dispersion, so it binds large fragments too weakly. A star marks what is adsorbed. Each fragment is alone in its cell on a clean face, where a film that grows is crowded and rough. Energies are electronic, with no zero-point energy unless they say so. The slab is Pt48Si48, with its lowest 48 atoms held, in a cell of 1.58 nm² by 25 Å, with a dipole correction. Its k-mesh is 2×2 shifted for structures and 2×2 shifted for energies, which are extrapolated from a Gaussian smearing of 0.2 eV. Each energy had a search for lower electronic states. rev-vdW-DF2's also tested for a magnet, and the other methods have spin only where it found one. Wavenumbers are with the slab held still, so by the reduced mass the stretch of a bond to one of its atoms is too low, by up to about half where that atom is much the lighter. Reactants and products are each at their lowest found, and apart, from runs that aren't among those timed here. Atoms count as bonded within 1.22 times the sum of their covalent radii plus 0.1 Å, and hollows of different stacking aren't told apart.", "search": "The learned potential PET-MAD began 18 scans and 40 guesses with the bonds half made, and refined the lowest, which it also tried at 24 other places. Another learned potential climbed from 32 copies of the lowest tops. DFT tried 3 of the lowest paths, and a lower one may exist. Moves between sites and conformers are taken to be faster than the step. One calculator jumped between all these structures, which is the likely cause of any warning on its trajectory's energy.", "known_errors": ["Against 15 barriers of small molecules on Ru, Rh, Ir and NiAl, derived from measurements (three are those of functionals that match molecular beams, one of them RPBE), the mean absolute error was 0.41 eV (46% of the mean size) in rev-vdW-DF2, 0.50 (55%) in r²SCAN+rVV10, 0.35 (39%) in optB88-vdW and 0.16 (18%) in RPBE. On average rev-vdW-DF2 put the 7 from the gas 0.56 eV (77%) too low, the 5 splittings on the surface 0.29 eV (31%) too low and the 3 recombinations 0.28 eV (22%) too high. In rev-vdW-DF2, 29 differences between them of over 0.2 eV (0.87 on average) were 58% off, and 86% had the right sign. So rev-vdW-DF2 missed our pass mark (0.2 eV and 25%, with differences under 50% off and 85% right in sign). RPBE met it. Trends between faces are barely tested. No measured case had a halogen, a precursor or a large ligand, or was on Mo or a silicide.", "A random 162 steps were searched again on PET-MAD alone, about three times as hard and from another seed. In rev-vdW-DF2 its top was over 0.1 eV lower (about 14% of a typical barrier) in 24, and that much higher in 11. Only 10 of the lower ones were converged saddles that lead to the products, and those were at most 0.5 eV lower.", "As a test of the program alone, VASP made r²SCAN+rVV10 single points on the same structures for 1099 steps of smaller fragments without spin. Its barriers differed from our DFT code's by a mean 0.004 eV (0.6% of their mean size), and by at most 0.03."], "outcome": "The top is a saddle that was converged on DFT's forces, with a negative curvature along its mode. DFT relaxations from its two sides gave the structures before and after it. Those could stop at 0.05 eV/Å, so either may be a shelf and no true minimum.", "top_above_the_reactants_eV": {"rev-vdW-DF2": 0.52, "r²SCAN+rVV10": 0.47, "optB88-vdW": 0.61, "RPBE": 0.72, "range": "0.25 eV, 43% of their mean size (0.14 eV without RPBE)"}, "reaction_energy_eV": {"rev-vdW-DF2": -1.35, "r²SCAN+rVV10": -1.61, "optB88-vdW": -1.29, "RPBE": -1.35, "range": "0.32 eV, 23% of their mean size (0.32 eV without RPBE)", "signs": "agree"}, "rates": {"about": "By transition-state theory, at kT/h over the highest in free energy of the top and the two sides, with no tunnelling, diffusion or count of equivalent paths. Where two fragments meet, a constant is per site, and is to be multiplied by both coverages. The adsorbate's atoms vibrate harmonically on a rigid slab, with imaginary modes and those under 50 cm⁻¹ raised to that, which understates the entropy of what is loosely bound.", "°C": [200, 300, 400], "forward": {"rev-vdW-DF2_zero_point_change_to_the_top_eV": -0.04, "rev-vdW-DF2_prefactor_over_the_top_at_300_°C_per_s": "1.1e+12", "log10_rate_constant_per_s": {"rev-vdW-DF2": [7.0, 7.9, 8.5], "r²SCAN+rVV10": [7.5, 8.3, 8.9], "optB88-vdW": [6.0, 7.1, 7.8], "RPBE": [4.8, 6.1, 7.0], "range": [2.7, 2.2, 1.9], "range_without_RPBE": [1.5, 1.2, 1.1]}}, "backward": {"rev-vdW-DF2_zero_point_change_to_the_top_eV": -0.05, "rev-vdW-DF2_prefactor_over_the_top_at_300_°C_per_s": "4.0e+12", "log10_rate_constant_per_s": {"rev-vdW-DF2": [-6.9, -3.5, -1.0], "r²SCAN+rVV10": [-9.1, -5.3, -2.6], "optB88-vdW": [-7.2, -3.7, -1.2], "RPBE": [-9.0, -5.2, -2.5], "range": [2.2, 1.8, 1.6], "range_without_RPBE": [2.2, 1.8, 1.6]}}}, "in_rev-vdW-DF2": {"apart": {"SiH3SiH2SiH2*": "Si to 1 Si", "SiH2SiH2*": "Si to 1 Si (×2)", "SiH3*": "Si to 1 Si"}, "along_the_path": {"before": {"eV_against_the_top_on_the_structures_mesh": -0.5, "parting_Si4–Si7_Å": 2.36, "bonded": "Si to 1 Si"}, "top": {"eV_against_the_top_on_the_structures_mesh": 0.0, "parting_Si4–Si7_Å": 2.56, "bonded": "Si to 1 Si (×2)"}, "after": {"eV_against_the_top_on_the_structures_mesh": -1.17, "parting_Si4–Si7_Å": 3.73, "bonded": "Si to 1 Si (×2); Si to 1 Pt"}}, "at_the_top": {"bonds_to_the_slab_Å": {"Si1–Si(s)": [2.34], "Si7–Si(s)": [2.55]}, "own_bonds_Å": {"Si1–H2": 1.5, "Si1–H3": 1.5, "Si1–Si4": 2.36, "Si4–H5": 1.5, "Si4–H6": 1.49, "Si4–Si7": 2.56, "Si7–H8": 1.5, "Si7–H9": 1.5, "Si7–H10": 1.51}, "bader_charge_e": 0.21, "bader_charges_e": {"Si1": 1.45, "Si4": 1.24, "Si7": 1.87}, "work_function_eV": {"clean": 5.07, "with_it": 4.78}, "largest_move_of_a_slab_atom_Å": 0.1, "wavenumbers_cm-1": "170i 50 63 68 105 141 207 248 291 349 364 409 444 466 516 560 579 656 815 848 868 889 912 1972 2078 2088 2116 2134 2136 2149", "structure_Å": "Si1 0.00 0.00 2.12; H2 1.06 -1.05 2.23; H3 -1.04 -0.23 3.17; Si4 1.04 2.08 2.52; H5 0.99 2.40 3.99; H6 2.45 2.22 2.06; Si7 -0.63 3.99 2.19; H8 -1.53 3.11 3.02; H9 0.16 4.94 3.03; H10 -1.59 4.84 1.38; Si(s) -0.86 0.03 -0.06; Si(s) 0.29 3.36 -0.10"}}, "run_times": ["a search for a fragment's poses with the learned potential PET-MAD (106 atoms): 234 s on 16 vCPUs (AMD EPYC).", "a search for a step's saddles with the learned potential PET-MAD (106 atoms): 1,984 s on 16 vCPUs (AMD EPYC).", "rev-vdW-DF2 search for a saddle and its ends in our DFT code, with the learned potential PET-MAD choosing the steps, 2 runs (106 atoms): 939 to 1,154 s each on 16 vCPUs (AMD EPYC, Intel Xeon).", "rev-vdW-DF2 relaxation of a slab in our DFT code (96 atoms): 43 s on 16 vCPUs (AMD EPYC).", "rev-vdW-DF2 single point on a slab in our DFT code, with a search for lower electronic states, 3 runs (96 to 106 atoms): 25 to 295 s each on 16 vCPUs (AMD EPYC).", "r²SCAN+rVV10 single point on a slab in our DFT code, with a search for lower electronic states, 2 runs (96 to 106 atoms): 137 to 213 s each on 16 vCPUs (AMD EPYC, Intel Xeon).", "optB88-vdW single point on a slab in our DFT code, with a search for lower electronic states, 2 runs (96 to 106 atoms): 42 to 44 s each on 16 vCPUs (AMD EPYC).", "RPBE single point on a slab in our DFT code, with a search for lower electronic states, 2 runs (96 to 106 atoms): 25 to 26 s each on 16 vCPUs (AMD EPYC).", "searches for saddles and their ends with a learned potential, and not DFT (106 atoms): 7 s on one shared H100.", "rev-vdW-DF2 force constants of an adsorbate by finite differences in our DFT code, 2 runs (106 atoms): 588 to 1,394 s each on 16 vCPUs (AMD EPYC, Intel Xeon)."]}